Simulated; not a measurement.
{"formula": "YCrCl6", "space_group": "C2", "property": "refractive index and optical absorption", "method": {"name": "r²SCAN+U+rVV10 by independent particles, moved to HSE06's gap, without excitons, local fields, phonons or spin–orbit coupling", "program": "dft", "known_error": "We have no test on magnets, and in our tests on 54 other crystals with direct gaps over 1.2 eV, it missed the refractive index measured below the gap by 3% on average."}, "notes": ["In a magnet one shift for all transitions is crude, and those within an ion's own shell, which colour many such crystals, are missing. Local fields would lower the index and the absorption most for light polarised perpendicular to its layers. In our tests on four layered semiconductors, that index less the one within the layers was 0.2 to 0.6 too high, so a large birefringence may be half the real one, and a small one many times too small or of the wrong sign.", "The onsets share the error of HSE06's gap. In our tests on 44 magnetic insulators of 3d metals, HSE06 missed the measured gap, mostly an edge of absorption, by 0.7 eV on average, and was usually too wide.", "Coordinates of k are in the reciprocal axes of the conventional cell.", "The remaining notes are on the crystal's structure and ground state.", "In our tests on five chlorides and bromides, the gap in r²SCAN with a U was up to 1.5 eV too narrow.", "r²SCAN+U+rVV10 can choose the wrong magnetic order, or give one to a crystal that really has none."], "caution": "The crystal's structure or ground state is in some doubt; see the notes after the results.", "values": {"refractive_index_at_long_wavelengths": 1.84, "electronic_permittivity": 3.37, "refractive_index_at_589_nm": 1.88, "refractive_index_at_589_nm_by_polarisation": {"perpendicular to the ab plane": 1.85, "along a": 1.89, "along b": 1.89}, "birefringence_at_long_wavelengths": 0.04, "birefringence_at_589_nm": 0.045, "abbe_number": 28, "onset_of_direct_absorption_at_1_per_μm_eV": 4.26, "onset_above_band_gap_eV": 0.23, "onset_of_direct_absorption_at_10_per_μm_eV": 4.5, "direct_absorption_at_589_nm_per_μm": 0, "efficiency_of_an_ideal_solar_cell_0.5_μm_thick_by_direct_absorption_percent": 0.0}, "structure": {"cell": {"a": 6.407, "b": 11.085, "c": 6.199, "beta": 110.13}, "sites": [["Y", "2a", 0, 0, 0], ["Cr", "2a", 0, 0.3324, 0], ["Cl", "4c", 0.2227, 0.3332, 0.7661], ["Cl", "4c", 0.2248, 0.1824, 0.2426], ["Cl", "4c", 0.2307, 0.4819, 0.2396]], "relaxed_in": "r²SCAN+U+rVV10 (U = 1 eV on Cr)", "starting_structure": "a calculated one from the Open Quantum Materials Database"}, "ground_state": {"method": "r²SCAN+U+rVV10", "program": "dft", "energy_above_hull_meV_per_atom": 33, "magnetic_order": "ferromagnetic", "kind_of_order_is_decided_in_this_method": false}, "notes_on_the_results": {"notes": ["Every transition is moved up by 1.24 eV, which makes the least direct gap 4.16 eV, as in HSE06. The band gap in HSE06 is 4.03 eV, and without phonons nothing is absorbed between the two.", "The transition across r²SCAN+U+rVV10's least direct gap, at a point near k = (0.47, 0, −0.44), is forbidden or nearly so: its Kane energy 2|p|²/m is under 0.01 eV. The first transition at that point whose mean Kane energy is 1 eV or more lies 2.39 eV higher.", "Some polarisation reaches 1 per μm at 4.24 eV, and at 4.32 eV all of them do, a spread of 0.08 eV. The first polarisation lies at 41° from a and the last at 34° from c, 77° apart.", "Up to 11 eV, the mean ε₂, smoothed by 0.1 eV, has peaks of 4.1 at 6.7 eV and 4.3 at 9.4 eV.", "The remaining notes are on the crystal's structure and ground state.", "The magnetic order is undecided, since the lowest states are too close to rank with confidence.", "The gap depends on the order: in r²SCAN+U+rVV10 and on the same k-points, another state, with opposed spins and no net moment, has a gap that is 0.26 eV wider."]}, "run_times": {"this_property": ["HSE06 single point with band energies (8 atoms, 36 k-points, bands at 6 k-points, spin-polarised): 29 s on 16 vCPUs (Intel Xeon).", "r²SCAN+U+rVV10 single point with independent-particle optics (8 atoms, 192 k-points, 83 bands, k·p interpolation between the k-points, spin-polarised): 58 s on 16 vCPUs (Intel Xeon).", "r²SCAN+U+rVV10 single point with independent-particle optics (8 atoms, 192 k-points, 1 k-point for the optics, 27 empty bands, spin-polarised): 59 s on 16 vCPUs (Intel Xeon).", "Together these used 39 vCPU-minutes."]}}